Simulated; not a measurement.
{"material": "amorphous Ni₄₅P₂₃Si₁₈Cu₁₄", "nominal_atomic_percent": {"Cu": 14.0, "Ni": 45.0, "P": 23.0, "Si": 18.0}, "how_its_cells_were_made": "The learned potential PET-MAD-S 1.6 cooled 6 melts of about 100 atoms (starting temperature 1300 to 1500 K) at 14 to 16 K/ps, with its pressure corrected to DFT's, to 45% of their starting temperature, and then to 300 K in a few ps. VASP, in r²SCAN at one k-point, without spin, then relaxed each glass's atoms and volume at 0 K. So fast a quench leaves more disorder than a real glass has, and the composition may really crystallise or unmix.", "cell": "Number 1 of 6. One cell's values scatter about the glass's.", "atoms_in_the_cell": {"Cu": 14, "Ni": 44, "P": 22, "Si": 18}, "structure": {"method": "A learned potential's quench, relaxed in r²SCAN by VASP.", "cubic_cell_side_angstrom": 10.627, "positions_angstrom": {"Cu": [[5.78, 3.09, 1.19], [5.53, 10.17, 5.38], [0.6, 6.66, 4.58], [9.08, 0.34, 8.28], [2.19, 5.86, 7.21], [6.17, 3.21, 3.64], [9.72, 8.78, 9.41], [0.43, 3.44, 4.4], [10.18, 1.46, 2.99], [8.1, 2.55, 7.93], [3.48, 2.57, 0.4], [0.49, 9.69, 7.39], [3.31, 0.99, 5.72], [7.86, 3.39, 5.57]], "Ni": [[8.03, 1.96, 1.28], [5.67, 7.23, 9.15], [4.2, 7.21, 0.79], [8.16, 7.2, 8.49], [1.56, 2.97, 2.04], [9.28, 5.01, 3.9], [4.14, 4.39, 4.4], [5.36, 5.57, 2.49], [6.55, 8.23, 6.8], [6.77, 7.61, 2.15], [9.93, 2.14, 9.95], [1.48, 1.11, 0.13], [8.2, 6.52, 5.76], [0.26, 9.72, 2.7], [5.28, 9.47, 10.33], [7.08, 10.04, 1.42], [2.82, 6.23, 3.23], [3.66, 3.27, 6.82], [9.1, 8.5, 1.27], [8.09, 9.72, 5.18], [3.97, 7.66, 7.08], [6.74, 4.85, 9.36], [2.35, 5.21, 0.92], [7.62, 4.63, 1.91], [9.91, 3.85, 1.44], [7.62, 1.11, 3.82], [4.36, 8.05, 4.35], [3.57, 10.32, 3.63], [1.22, 10.17, 4.95], [3.67, 2.17, 3.18], [10.5, 7.17, 7.09], [8.77, 4.89, 7.67], [0.88, 7.37, 2.15], [1.32, 2.29, 6.72], [5.63, 6.19, 5.39], [2.55, 9.33, 1.39], [4.7, 5.15, 7.86], [2.98, 1.7, 8.69], [0.24, 5.96, 0.27], [4.55, 4.82, 10.56], [4.57, 0.46, 1.47], [8.4, 6.1, 0.04], [8.95, 7.83, 3.71], [1.57, 9.47, 9.68]], "P": [[10.04, 5.18, 5.94], [5.13, 9.2, 8.16], [4.67, 3.27, 9.02], [3.39, 0.07, 10.2], [10.25, 8.69, 5.37], [0.77, 1.0, 8.55], [3.4, 6.24, 5.31], [1.99, 7.45, 0.15], [5.47, 0.93, 3.47], [4.66, 0.61, 7.47], [8.51, 3.05, 3.21], [3.75, 4.15, 2.15], [6.22, 6.1, 0.53], [2.57, 2.99, 4.9], [8.56, 1.11, 6.05], [5.62, 4.0, 6.01], [1.87, 3.89, 8.22], [10.02, 6.15, 8.99], [0.11, 9.98, 0.58], [6.17, 1.77, 8.61], [8.68, 9.98, 2.97], [10.59, 1.34, 5.33]], "Si": [[1.92, 8.0, 8.04], [8.68, 8.94, 7.2], [9.37, 6.33, 2.02], [8.25, 3.62, 10.4], [1.89, 0.75, 2.51], [1.06, 3.57, 10.46], [3.08, 9.29, 5.8], [4.85, 8.92, 2.19], [6.7, 5.93, 7.36], [10.31, 3.32, 8.04], [7.22, 5.92, 3.75], [2.17, 8.49, 3.58], [6.65, 8.16, 4.49], [0.84, 5.11, 2.68], [7.34, 8.32, 10.42], [8.7, 0.19, 10.58], [6.23, 1.05, 0.12], [3.48, 6.45, 9.29]]}}, "density": {"method": "The volume that VASP's r²SCAN gave after the learned potential's quench.", "known_error": "Against 31 measured amorphous metals it was 3% high on average, and its root-mean-square error in a change was 9%.", "g_per_cm3": 6.45}, "resistivity": {"method": "Calculated by the Kubo–Greenwood formula, in r²SCAN without spin, by our plane-wave PAW DFT code, at 500 eV on a shifted 3×3×3 mesh. The formula's delta function is broadened to a half-width of 0.1 eV at 1/e of its height. The conductivity is averaged over the axes. The structure is VASP's relaxed one, with no thermal motion, so the temperature enters only by the Fermi function. Spin–orbit coupling, localisation beyond the cell, and a real sample's impurities, voids and surfaces are left out.", "known_error": "It narrowly missed our bar on 93 measured amorphous metals with under 40% of Mn, Fe and Co. It was about 10% low on average, and the root-mean-square error of the logarithm was 26% (32% among films), against 53% for one constant. By a split made afterwards, the 71 that are based on transition metals give 21% against 28%, with 83% of clearly different pairs in the right order, where our bar is 85%. All ten that measure over 300 µΩ cm came out at 0.4 to 0.7 of that. Only one of the 93 held nitrogen, and none was a boride or phosphide of an early transition metal.", "cautions": ["Some of these results are doubtful; see the notes after them."], "at_300_k_microohm_cm": 189.0, "at_other_broadenings_microohm_cm": {"0.05 eV": 188.0, "0.2 eV": 183.0, "0.4 eV": 178.0}, "notes_on_the_results": {"cautions": ["In this cell, the program found no broadening at which the conductivity is level at 300 K.", "Among the checked alloys that were calculated at 100 to 200 µΩ cm, one constant did as well as this method (22%), so a small difference from another such alloy may not be real."]}}, "density_of_states": {"method": "Our sums over the same levels, in r²SCAN without spin, by our plane-wave PAW DFT code, each broadened by exp(−x²/s²) with s = 0.15 eV, and counting both spins.", "known_error": "It wasn't checked against measurements. A measured Sommerfeld coefficient is larger than the bare one, by the electrons' coupling to vibrations and spins.", "at_the_fermi_level_per_ev_and_atom": 0.37}, "run_times": ["r²SCAN ground state and Kubo–Greenwood sums in our DFT code (98 atoms): 194 s on 16 vCPUs (AMD EPYC)."]}